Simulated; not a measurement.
{"formula": "TlHgCl3", "space_group": "Pnma", "property": "relaxed structure and ground state", "method": {"name": "HSEsol", "program": "dft", "in_general": "The crystal is relaxed with density functional theory in a plane-wave PAW code, using HSEsol, a hybrid of PBEsol with a quarter of exact exchange at short range, with spin. DFT starts from a learned potential's guess (PET-MAD or PET-OMat) where that lies near the starting structure, and from the starting structure too where the guess goes far. A few collinear magnetic orders are tried wherever a moment survives, and the relaxation keeps the starting symmetry unless such an order lowers it. All this is at 0 K, for perfectly ordered crystals, without zero-point energy, spin–orbit coupling, a Hubbard U or long-range dispersion forces. Here r²SCAN relaxes each crystal first and searches its magnetic orders. HSEsol then relaxes it again on a coarser k-mesh, and its energy is corrected to the usual mesh by the change that r²SCAN shows between the two. In HSE06, where we tested it, that leaves an error of about 2 meV per atom in an insulator, and up to 20 in a metal. Where both functionals give a crystal no moments and a gap of over 0.15 eV, and r²SCAN shows that the coarser mesh displaces its structure, that is corrected in the same way.", "caveats": ["Spin–orbit coupling, which is left out, may narrow this gap. In our tests on 202 insulators with thallium, pooled over methods from PBE and r²SCAN to hybrids and G₀W₀, it took 0.15 eV off the gap in the median, and up to 1.0.", "HSEsol keeps HSE06's screening length, which HSE06's authors chose partly by its agreement with 13 solids' measured band gaps, and this crystal may have been among them."]}, "structure": {"cell": {"a": 9.194, "b": 4.317, "c": 13.924}, "sites": [["Tl", "4c", 0.0429, 0.25, 0.1647], ["Hg", "4c", 0.3282, 0.25, 0.9542], ["Cl", "4c", 0.2295, 0.25, 0.7972], ["Cl", "4c", 0.3444, 0.25, 0.5166], ["Cl", "4c", 0.457, 0.25, 0.1029]], "relaxed_in": "HSEsol", "starting_structure": "a calculated one from the Materials Project", "before_relaxation": {"space_group": "Pnma", "cell": {"a": 9.248, "b": 4.37, "c": 14.073}, "sites": [["Tl", "4c", 0.048, 0.25, 0.1662], ["Hg", "4c", 0.3273, 0.25, 0.9534], ["Cl", "4c", 0.2277, 0.25, 0.7953], ["Cl", "4c", 0.3445, 0.25, 0.5162], ["Cl", "4c", 0.4571, 0.25, 0.1034]]}}, "values": {"volume_Å3_per_atom": 27.63, "density_g_per_cm3": 6.15, "formation_energy_eV_per_atom": -0.876, "band_gap_eV": 3.75, "least_direct_gap_eV": 3.75, "magnetic_order": "none"}, "notes_on_the_results": {"notes": ["Relaxed TlHgCl₃: space group Pnma, 20 atoms in the primitive cell, 27.63 Å³ per atom, 6.15 g/cm³", "Neighbours: Tl has 8 Cl at 3.12 to 3.53 Å [1 more Cl at 3.90 Å]. Hg has 6 Cl (2 at 2.37 to 2.38 and 4 at 2.82 to 3.03 Å, the nearest two 173° apart). Cl1 has 1 Hg at 2.37 Å and 4 Tl (2 at 3.35 and 2 at 3.53 Å). Cl2 has 2 Hg at 2.82 Å (100° apart) and 3 Tl (1 at 3.12 and 2 at 3.16 Å). Cl3 has 3 Hg (1 at 2.38 and 2 at 3.03 Å) and 1 Tl at 3.33 Å. The shortest Tl–Hg distance is 3.93 Å.", "Formation energy: −0.876 eV per atom, from hcp Tl (space group P6_3/mmc), solid Hg (space group R-3m) and Cl₂ molecules.", "Magnetism: no moments.", "r²SCAN had relaxed the crystal to 28.53 Å³ per atom.", "Band gap (HSEsol): 3.75 eV, direct, at the zone-boundary point k = (0, 0, 0.5). The valence bands are as high at a point near k = (0.17, 0, 0.11), to within 0.01 eV. Spin–orbit coupling, which is left out, may narrow this gap. In our tests on 202 insulators with thallium, pooled over methods from PBE and r²SCAN to hybrids and G₀W₀, it took 0.15 eV off the gap in the median, and up to 1.0. On this structure r²SCAN's gap is 3.14 eV, and direct. Here k is in the reciprocal axes of the conventional cell."]}, "run_times": {"this_calculation": ["r²SCAN single point, 3 runs (20 atoms): from 6 s (6 k-points) to 17 s (72 k-points) on 4 vCPUs (AMD EPYC), summing to 38 s.", "r²SCAN relaxation, 2 runs (20 atoms): 16 s (72 k-points, 2 steps) and 20 s (16 k-points, 10 steps) on 16 vCPUs (Intel Xeon).", "HSEsol relaxation (20 atoms, 6 k-points, 8 steps): 4.3 min on 16 vCPUs (AMD EPYC).", "r²SCAN single point with band energies, 2 runs (20 atoms, 16 k-points): 6 s (bands at 31 k-points) and 14 s (bands at 60 k-points) on 16 vCPUs.", "r²SCAN single point with band energies (20 atoms, 16 k-points, bands at 15 k-points): 11 s on 4 vCPUs (AMD EPYC).", "HSEsol single point with band energies (20 atoms, 12 k-points, bands at 4 k-points): 92 s on 16 vCPUs (AMD EPYC).", "Together these used 1.9 vCPU-hours."]}}